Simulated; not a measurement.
{"formula": "CrTa2O5N", "space_group": "Pc", "property": "electric field gradients and quadrupole couplings", "method": {"name": "r²SCAN+U (U = 1 eV on Cr)", "program": "dft", "known_error": "In our tests on 74 crystals, none a known magnet or with a U, 83 quadrupole couplings lay typically 10% from the measured ones, but small ones can be far off, and in four salts with nearly degenerate d orbitals Fe's Mössbauer splittings were mostly 1.6 to 3 times too large."}, "notes": ["The gradients are for atoms at rest. Vzz is the tensor's principal value of largest size. A coupling is the size of eQVzz/h, for the isotope's tabulated quadrupole moment Q (Stone, IAEA, INDC(NDS)-0833, 2021). A site's number counts its element's sites in the structure's order.", "Spin–orbit coupling is left out, which can move the gradients at and beside Ta. In our tests it moved some heavy elements' by next to nothing, and Bi's in Bi₂Se₃ by over half.", "The gradients are those of the magnetic state, whose order, uneven filling of the orbitals or slight distortion can give a site a gradient or an asymmetry that the structure's symmetry forbids. Where it makes a site's atoms differ, the largest is given. An NQR line leaves out the hyperfine field of that order, which would split it.", "The remaining notes are on the crystal's structure and ground state.", "In our tests on oxides, the gap in r²SCAN with a U missed measured ones by 0.5 eV on average, and was about as often too wide as too narrow.", "r²SCAN+U can choose the wrong magnetic order, or give one to a crystal that really has none."], "caution": "Some of these results are doubtful; see the notes after them.", "values": {"sites": {"Cr": {"Vzz_1e21_V_per_m2": -2.91, "asymmetry": 0.53, "isotope": "53Cr", "quadrupole_coupling_size_MHz": 10.6, "highest_NQR_line_MHz": 5.53}, "Ta1": {"Vzz_1e21_V_per_m2": -14.9, "asymmetry": 0.06, "isotope": "181Ta", "quadrupole_coupling_size_MHz": 1141, "highest_NQR_line_MHz": 244}, "Ta2": {"Vzz_1e21_V_per_m2": 15.9, "asymmetry": 0.15, "isotope": "181Ta", "quadrupole_coupling_size_MHz": 1217, "highest_NQR_line_MHz": 260}, "O1": {"Vzz_1e21_V_per_m2": -4.06, "asymmetry": 0.85, "isotope": "17O", "quadrupole_coupling_size_MHz": 2.51, "highest_NQR_line_MHz": 0.681}, "O2": {"Vzz_1e21_V_per_m2": 4.22, "asymmetry": 0.88, "isotope": "17O", "quadrupole_coupling_size_MHz": 2.61, "highest_NQR_line_MHz": 0.705}, "O3": {"Vzz_1e21_V_per_m2": 3.76, "asymmetry": 0.84, "isotope": "17O", "quadrupole_coupling_size_MHz": 2.33, "highest_NQR_line_MHz": 0.632}, "O4": {"Vzz_1e21_V_per_m2": -4.27, "asymmetry": 0.78, "isotope": "17O", "quadrupole_coupling_size_MHz": 2.65, "highest_NQR_line_MHz": 0.726}, "O5": {"Vzz_1e21_V_per_m2": 4.43, "asymmetry": 0.72, "isotope": "17O", "quadrupole_coupling_size_MHz": 2.74, "highest_NQR_line_MHz": 0.76}, "N": {"Vzz_1e21_V_per_m2": -2.91, "asymmetry": 0.43, "Vzz_axis": "at 13° to its shortest bond (to Ta)", "isotope": "14N", "quadrupole_coupling_size_MHz": 1.44, "highest_NQR_line_MHz": 1.24}}}, "structure": {"cell": {"a": 4.708, "b": 4.713, "c": 10.259, "beta": 117.1}, "sites": [["Cr", "2a", 0, 0.2506, 0], ["Ta", "2a", 0.3166, 0.2376, 0.3216], ["Ta", "2a", 0.6824, 0.2451, 0.6639], ["O", "2a", 0.0264, 0.4506, 0.8314], ["O", "2a", 0.3038, 0.0595, 0.4997], ["O", "2a", 0.3647, 0.4447, 0.1684], ["O", "2a", 0.6342, 0.0583, 0.8324], ["O", "2a", 0.6968, 0.4501, 0.5016], ["N", "2a", 0.9681, 0.0516, 0.1653]], "relaxed_in": "r²SCAN+U (U = 1 eV on Cr)", "starting_structure": "a calculated one from the Alexandria database"}, "ground_state": {"method": "r²SCAN+U", "program": "dft", "energy_above_hull_meV_per_atom": 48, "magnetic_order": "antiferromagnetic"}, "notes_on_the_results": {"notes": ["By Löwdin's projections, N's p orbital along the axis of Vzz holds 1.46 electrons, and the two across it 1.38 each on average. These counts move charge from anions to cations, so they compare only between sites with like neighbours, and to about 0.03 electron. In our tests an imbalance of under 0.2 electron followed the gradient poorly.", "Where the asymmetry is near 1, Vzz's sign and axis say little.", "The remaining notes are on the crystal's structure and ground state.", "Another structure of this formula, one from the Materials Project in space group Pmn2_1, lies 6 meV per atom below the crystal."]}, "run_times": {"this_property": ["r²SCAN+U single point with electric field gradients (36 atoms, 96 k-points, spin-polarised): 50 s on 16 vCPUs (AMD EPYC).", "r²SCAN+U single point (36 atoms, 96 k-points, spin-polarised): 66 s on 16 vCPUs (AMD EPYC).", "Together these used 31 vCPU-minutes."]}}